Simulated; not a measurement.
{"series": "RhO(CH2CHCH2)* → Rh(CH2CHCH2)* + O*, on the clean faces of conductors", "what_changes": "the face", "about": "These values are gathered from the members' own records, and the series may have further members that aren't given here. A pair of members is compared in the methods that have both. The methods disagree on it if two put it in opposite orders, each by more than any stated margin, and it's otherwise too close to tell if one is within that margin. Signs are counted likewise. A percentage is null where the mean size is within the margin. Agreement between methods doesn't show that they're right.", "quantities": [{"quantity": "the reaction's energy, in eV", "methods_and_checks": ["Plane-wave PAW DFT. rev-vdW-DF2 made the structures and vibrations, from starts that learned potentials proposed, and r²SCAN+rVV10, optB88-vdW and RPBE are single points on those structures. optB88-vdW is close kin to rev-vdW-DF2, so their agreement shows little, and RPBE has no dispersion, so it binds large fragments too weakly. A star marks what is adsorbed. Each fragment is alone in its cell on a clean face, where a film that grows is crowded and rough. Energies are electronic, with no zero-point energy unless they say so. Against 9 binding energies of H, O and small molecules on Ru, Rh and Ir, derived from measurements, the mean absolute error was 0.33 eV (29% of the mean size) in rev-vdW-DF2, 0.49 (43%) in r²SCAN+rVV10, 0.33 (29%) in optB88-vdW and 0.29 (25%) in RPBE. In rev-vdW-DF2, all of them were too strong. RPBE's error is mostly that of NH₃ and two alkanes, which it binds too weakly or not at all. In rev-vdW-DF2, 7 differences between them of over 0.2 eV (0.61 on average) were 25% off, and 100% had the right sign. So rev-vdW-DF2 missed our pass mark (0.2 eV and 25%, with differences under 50% off and 85% right in sign). Trends between faces are barely tested. No measured case had a halogen, a precursor or a large ligand, or was on Mo or a compound. In all 26 whole reactions that were checked against tabulated enthalpies (of metal halides, carbonyls and RuO₄), all four methods put the way from the gaseous precursor to the film too far uphill, by a mean 1.6 to 1.9 eV a molecule (47% to 57% of the mean size). Their spread doesn't show this error, and how it's shared among the steps is unknown."], "members": [{"member": "Rh(100)", "rev-vdW-DF2": -0.02, "r²SCAN+rVV10": 0.0, "optB88-vdW": -0.08, "RPBE": -0.18}, {"member": "Rh(111)", "rev-vdW-DF2": -0.05, "r²SCAN+rVV10": -0.02, "optB88-vdW": -0.04, "RPBE": -0.14}, {"member": "Rh(211)", "rev-vdW-DF2": -0.12, "r²SCAN+rVV10": -0.03, "optB88-vdW": -0.19, "RPBE": -0.34}], "agreement": {"margin": 0.05, "all methods but RPBE": {"on_each_member's_sign": {"agree": 0, "disagree": 0, "too_close_to_tell": 3}, "on_each_pair's_order": {"agree": 0, "disagree": 0, "too_close_to_tell": 3}}, "all methods": {"on_each_member's_sign": {"agree": 0, "disagree": 0, "too_close_to_tell": 3}, "on_each_pair's_order": {"agree": 0, "disagree": 0, "too_close_to_tell": 3}}, "r²SCAN+rVV10 against rev-vdW-DF2": {"on_each_member's_sign": {"agree": 0, "disagree": 0, "too_close_to_tell": 3}, "on_each_pair's_order": {"agree": 0, "disagree": 0, "too_close_to_tell": 3}, "mean_difference": 0.0467, "mean_absolute_difference_as_percent_of_the_mean_size": 73.7, "mean_absolute_difference_in_changes_between_members_as_percent_of_their_mean_size": 70.0}, "optB88-vdW against rev-vdW-DF2": {"on_each_member's_sign": {"agree": 1, "disagree": 0, "too_close_to_tell": 2}, "on_each_pair's_order": {"agree": 2, "disagree": 0, "too_close_to_tell": 1}, "mean_difference": -0.04, "mean_absolute_difference_as_percent_of_the_mean_size": 73.7, "mean_absolute_difference_in_changes_between_members_as_percent_of_their_mean_size": 80.0}, "RPBE against rev-vdW-DF2": {"on_each_member's_sign": {"agree": 1, "disagree": 0, "too_close_to_tell": 2}, "on_each_pair's_order": {"agree": 2, "disagree": 0, "too_close_to_tell": 1}, "mean_difference": -0.157, "mean_absolute_difference_as_percent_of_the_mean_size": 247.4, "mean_absolute_difference_in_changes_between_members_as_percent_of_their_mean_size": 130.0}}}, {"quantity": "the barrier, as the rise from the reactants to the highest of them, the top and the products, in eV", "methods_and_checks": ["Plane-wave PAW DFT. rev-vdW-DF2 made the structures and vibrations, from starts that learned potentials proposed, and r²SCAN+rVV10, optB88-vdW and RPBE are single points on those structures. optB88-vdW is close kin to rev-vdW-DF2, so their agreement shows little, and RPBE has no dispersion, so it binds large fragments too weakly. A star marks what is adsorbed. Each fragment is alone in its cell on a clean face, where a film that grows is crowded and rough. Energies are electronic, with no zero-point energy unless they say so. Against 15 barriers of small molecules on Ru, Rh, Ir and NiAl, derived from measurements (three are those of functionals that match molecular beams, one of them RPBE), the mean absolute error was 0.41 eV (46% of the mean size) in rev-vdW-DF2, 0.50 (55%) in r²SCAN+rVV10, 0.35 (39%) in optB88-vdW and 0.16 (18%) in RPBE. On average rev-vdW-DF2 put the 7 from the gas 0.56 eV (77%) too low, the 5 splittings on the surface 0.29 eV (31%) too low and the 3 recombinations 0.28 eV (22%) too high. In rev-vdW-DF2, 29 differences between them of over 0.2 eV (0.87 on average) were 58% off, and 86% had the right sign. So rev-vdW-DF2 missed our pass mark (0.2 eV and 25%, with differences under 50% off and 85% right in sign). RPBE met it. Trends between faces are barely tested. No measured case had a halogen, a precursor or a large ligand, or was on Mo or a silicide. In all 26 whole reactions that were checked against tabulated enthalpies (of metal halides, carbonyls and RuO₄), all four methods put the way from the gaseous precursor to the film too far uphill, by a mean 1.6 to 1.9 eV a molecule (47% to 57% of the mean size). Their spread doesn't show this error, and how it's shared among the steps is unknown."], "members": [{"member": "Rh(100)", "rev-vdW-DF2": 0.21, "r²SCAN+rVV10": 0.23, "optB88-vdW": 0.18, "RPBE": 0.03}, {"member": "Rh(111)", "rev-vdW-DF2": 0.15, "r²SCAN+rVV10": 0.15, "optB88-vdW": 0.15, "RPBE": 0.09}, {"member": "Rh(211)", "rev-vdW-DF2": 0.48, "r²SCAN+rVV10": 0.58, "optB88-vdW": 0.37, "RPBE": 0.33}], "agreement": {"margin": 0.05, "all methods but RPBE": {"on_each_member's_sign": {"agree": 3, "disagree": 0}, "on_each_pair's_order": {"agree": 2, "disagree": 0, "too_close_to_tell": 1}}, "all methods": {"on_each_member's_sign": {"agree": 2, "disagree": 0, "too_close_to_tell": 1}, "on_each_pair's_order": {"agree": 2, "disagree": 1}}, "r²SCAN+rVV10 against rev-vdW-DF2": {"on_each_member's_sign": {"agree": 3, "disagree": 0}, "on_each_pair's_order": {"agree": 3, "disagree": 0}, "mean_difference": 0.04, "mean_absolute_difference_as_percent_of_the_mean_size": 14.3, "mean_absolute_difference_in_changes_between_members_as_percent_of_their_mean_size": 30.3}, "optB88-vdW against rev-vdW-DF2": {"on_each_member's_sign": {"agree": 3, "disagree": 0}, "on_each_pair's_order": {"agree": 2, "disagree": 0, "too_close_to_tell": 1}, "mean_difference": -0.0467, "mean_absolute_difference_as_percent_of_the_mean_size": 16.7, "mean_absolute_difference_in_changes_between_members_as_percent_of_their_mean_size": 33.3}, "RPBE against rev-vdW-DF2": {"on_each_member's_sign": {"agree": 2, "disagree": 0, "too_close_to_tell": 1}, "on_each_pair's_order": {"agree": 2, "disagree": 1}, "mean_difference": -0.13, "mean_absolute_difference_as_percent_of_the_mean_size": 46.4, "mean_absolute_difference_in_changes_between_members_as_percent_of_their_mean_size": 36.4}}}]}